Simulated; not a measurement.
{"property": "adsorption energy beyond DFT", "adsorbate": "NH2", "adsorbate_name": "amino radical", "adsorbate_formula": "H2N", "surface": "bare C54-TiSi₂(001)", "series": ["Adsorption of NHx on bare C54-TiSi₂(001), changing the number of H", "Adsorption of the radicals CH3, NH2, OH and F on bare C54-TiSi₂(001), changing the element", "Adsorption of NH2 on bare silicides and aluminides, changing the compound"], "definition": "The energy of the slab with one adsorbate, less those of the relaxed clean slab and the free adsorbate, so that a negative one means binding. It has no zero-point, thermal or spin–orbit term.", "slab": "The slab was cut from the bulk crystal, with 4 atomic layers. The lowest 2 are held at the bulk's places. Its cell has 32 Ti and 64 Si, and one adsorbate on one side, which is 0.64 per nm².", "structures": "A value beyond DFT is from single points on r²SCAN+rVV10's lattice and structures, and not at its own minimum. The structure with the adsorbate is the lowest found in which it stays whole, from poses that learned potentials proposed. Its N is bonded to 1 Si and 1 Ti of the surface.", "methods": {"RPA": "Exact exchange and the RPA's correlation on PBEsol's orbitals, with PAW, cutoffs of 570 eV for the orbitals and 200 eV for the response, and the DFT code's own corrections for that cutoff and for the mesh. It takes the whole slab, without spin, in a cell 22 Å high, with a shifted 2×2 mesh, and the free adsorbate in a box, spin-polarised, with 1 unpaired electron. The slab has Fermi–Dirac smearing of 0.1 eV.", "the functionals": "Plane-wave PAW DFT, with a dipole correction and Gaussian smearing of 0.2 eV, extrapolated to none. r²SCAN+rVV10 relaxed the slabs at a cutoff of 570 eV with a shifted 2×2 mesh, and their energies are single points with a Γ-centred 3×3 mesh. rev-vdW-DF2, vdW-DF2, optB88-vdW and RPBE each relaxed the lowest structure and its references again, with no search of its own (so a looser form may be lower in it) and with the slab scaled to its own lattice, at 510 eV (570 for vdW-DF2 and optB88-vdW). The free adsorbate is in a box, at Γ with 0.01 eV of smearing. The DFT code's cutoffs are the middle of a smooth edge, and its single points have its search for lower electronic states. The slab's runs have no spin, and that with the adsorbate was tested for a magnetic state."}, "known_errors": {"beyond DFT": "This sort of face and adsorbate is unchecked against measurements. In tests of convergence alone, a finer mesh or a higher response cutoff moved the RPA by 0.01 eV (1%) on average.", "the functionals": "This sort of face wasn't checked against measurements. On others r²SCAN+rVV10 mostly bound small adsorbates too strongly, with mean errors of 23% for atoms, radicals and CO on bare metals, 31% for other molecules there and 41% on bare conducting compounds. Against the RPA on its own structures, on Cu, Ru, Mo and TiN, r²SCAN+rVV10 bound molecules more strongly by 0.42 eV on average (44%, in 38 cases), and atoms and radicals by 0.45 eV (12%, in 17). rev-vdW-DF2 did so by 21% and 13%. In 70 random cases, two searches that were at least as thorough as this one differed by over 0.05 eV in five (by up to 1.2 eV, or about 50%), and in a sixth only one of them found a minimum with the molecule whole. So a lower structure is missed in a few per cent or more. In 25 cases, 1.3 to 2 times the area moved the energy by 0.02 eV on average (1%), and 0.19 at most. On ten metallic faces two more held layers moved CO's and O's energies by 0.06 eV on average (2%), and by 0.13 at most."}, "notes": ["This four-layer slab takes a slight (2×1) distortion, which is calculated and not a measured one.", "The energies here count from a higher, metastable form."], "adsorption_energy_eV": {"RPA": -3.5, "r²SCAN+rVV10": -3.66, "rev-vdW-DF2": -3.73, "optB88-vdW": -3.7, "RPBE": -3.16}, "agreement": "All the methods agree on the sign.", "structure": {"about": "In Å, from the slab's nearest atom, with z along the outward normal.", "cell_ang": [[12.547, 0.0, 0.0], [-1.763, 12.492, 0.0], [0.0, 0.0, 23.0]], "adsorbate": ["N -1.06 0.44 1.47", "H -1.18 -0.33 2.12", "H -0.83 1.28 1.99"], "nearest_atoms_of_the_slab": ["Si 0.00 0.00 0.00", "Ti -2.68 0.65 -0.08", "Si -0.99 3.03 -0.23", "Si -1.77 -2.08 -0.12", "Ti 1.70 2.33 -0.20", "Ti 0.89 -2.47 -0.19", "Ti -0.49 1.46 -2.18", "Si -3.55 3.09 -0.18", "Si 2.50 -0.13 -0.13", "Si -2.24 -0.67 -2.23"]}, "run_times": ["the RPA on PBEsol's orbitals, in the DFT code (99 atoms): 1,774 s on one H100.", "the RPA on PBEsol's orbitals, in the DFT code (96 atoms): 405 s on one H200.", "the RPA on PBEsol's orbitals, for the free adsorbate, in the DFT code (3 atoms): 16 s on one H100."]}